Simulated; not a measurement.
{"property": "migration barrier of a dopant or an impurity", "host": "TiO2", "host_structure": "rutile", "guest": "Ta", "defect": "interstitial Ta", "charge": 5, "unpaired_electrons": 0, "choice_of_charge": "A rough first look in r²SCAN tried the charges +5, +4, +3 and +2, and set aside +2, for which it had no lowest form that held its carriers. This one was taken as the lowest of the rest over part of the gap. It needn't be the stable one at a given Fermi level.", "definition": "The highest point of the lowest path that was found on which the guest can travel without end in at least one direction, counted from the defect's lowest form (a form is a relaxed local minimum), at a fixed charge and spin. As for diffusion in equilibrium, the path needn't pass through that form, though a guest that starts there has to get out of it first. The guest may take a host atom's site while that atom stays beside it (within 3.3 Å for the lowest form, unless the path has a lower one, and about 4.5 Å on the way, or 0.3 Å more in the larger cell). It leaves out the energy to form the defect, and any trapping at others.", "method": "Plane-wave PAW DFT in our DFT code, on the host's r²SCAN lattice, with the supercell fixed and all atoms free. Forms were relaxed from many starts and joined by climbing-image elastic bands, in r²SCAN at 420 eV, in 72 sites with one mean-value k-point. The search then went on from its low forms and hops in 270 sites with one mean-value k-point. In all it took 102 relaxations and 69 bands in r²SCAN. r²SCAN's barrier is from single points on the deciding structures, at 520 eV with 2×2×2 k-points. HSE06's adds to each of those the change from r²SCAN to HSE06 in the 72-site cell, where both relaxed the forms and the bands. HSE06 had no search of its own. The barrier has no spin polarisation. Single points at 420 eV, with the searches' k-points, then tested the lowest form and the highest saddle against r²SCAN's triplet and, if that lay under 2.5 eV above, against a start with opposite spins. Warnings about magnetism can come from those. A charged cell has a uniform background, and no correction, which would nearly cancel in a barrier. There is no zero-point, thermal, spin–orbit or added dispersion term.", "known_errors": "Against measured barriers of interstitials, r²SCAN missed 13 in covalent semiconductors, mostly silicon, by 0.11 eV on average (at worst 0.75 too low); 5 of H, Li and He in TiO₂, SnO₂ and In₂O₃ by 0.42 eV on average (at worst 1.15 too low); and 10 loosely measured ones, most in nitrides, by 0.43 eV on average (at worst 1.15 too low). HSE06 did about as well. None was of a halogen or in HfO₂, ZrO₂ or Al₂O₃, and a measured barrier can include trapping or be along a harder direction. The search can miss a lower form or path. A second one, with other random starts and twice the effort, moved 3 of 97 barriers by over 0.1 eV. VASP, on the same structures, came within 0.02 eV of 18 r²SCAN barriers of closed-shell defects in hosts with a gap, on average, and 0.11 at worst.", "doubts": ["Some of these results are doubtful; see the notes after them."], "migration_barrier_eV": {"r2SCAN": 1.29, "HSE06": 1.3}, "r2SCAN_barrier_is_for_travel": "within the (0 0 1) plane", "directions": {"about": "These are r²SCAN's as relaxed, and those by extent count from form A. Directions and planes are in the conventional cell, and stand for their equivalents, which together may span more dimensions than one path does. All but the lowest had a lighter search, and so are upper bounds.", "r2SCAN_barriers_by_extent_of_travel_eV": {"within the (0 0 1) plane": 1.28, "in all three dimensions": 1.58}, "if_it_never_rests_on_a_host_site": {"r2SCAN_barrier_eV": 0.97, "from_a_form_whose_r2SCAN_energy_is_eV": 0.6, "which_is": "Ta between the sites. Nearest to the guest are 4 O at 1.86 to 1.96 Å and 2 O at 2.23 Å."}}, "path": {"about": "Structures and energies here are r²SCAN's as relaxed, before the final single points, and energies count from form A. A letter stands for all of a form's copies by symmetry, and a hop may be taken either way. Up to five of the lowest forms are listed, with those on the path. Other atoms than those named may lie well off their sites.", "forms": {"A": {"r2SCAN_energy_eV": 0.0, "is": "Ta on a site of Ti, with a displaced Ti atom 3.8 Å from it. Nearest to the guest are 6 O at 1.92 to 2.03 Å."}, "B": {"r2SCAN_energy_eV": 0.2, "is": "Ta on a site of Ti, with a displaced Ti atom 3.1 Å from it. Nearest to the guest are 6 O at 1.88 to 2.10 Å."}, "C": {"r2SCAN_energy_eV": 0.47, "is": "Ta 0.4 Å from a site of Ti, with a displaced Ti atom 2.8 Å from it. Nearest to the guest are 3 O at 1.85 to 1.88 Å and 3 O at 2.09 to 2.20 Å."}, "D": {"r2SCAN_energy_eV": 0.6, "is": "Ta between the sites. Nearest to the guest are 4 O at 1.86 to 1.96 Å and 2 O at 2.23 Å."}, "E": {"r2SCAN_energy_eV": 0.83, "is": "Ta on a site of Ti, with a displaced Ti atom 3.6 Å from it. Nearest to the guest are 6 O at 1.95 to 2.02 Å."}, "F": {"r2SCAN_energy_eV": 1.19, "is": "Ta between the sites. Nearest to the guest are 6 O at 1.91 to 2.00 Å."}, "G": {"r2SCAN_energy_eV": 1.26, "is": "Ta 0.3 Å from a site of Ti, with a displaced Ti atom 3.3 Å from it. Nearest to the guest are 6 O at 1.84 to 2.11 Å."}}, "hops": [{"hop": 1, "between": ["B", "A"], "largest_moves": "Ti by 1.4 Å", "r2SCAN_energies_along_it_eV": [0.2, 0.42, 0.41, 0.03, 0.0]}, {"hop": 2, "between": ["A", "E"], "largest_moves": "Ti by 2.0 Å", "r2SCAN_energies_along_it_eV": [0.0, 0.19, 0.76, 1.02, 0.99, 0.83]}, {"hop": 3, "between": ["C", "B"], "largest_moves": "Ti by 1.6 Å", "r2SCAN_energies_along_it_eV": [0.47, 0.56, 0.77, 0.36, 0.21]}, {"hop": 4, "between": ["D", "C"], "largest_moves": "Ta by 1.5 Å", "r2SCAN_energies_along_it_eV": [0.6, 1.25, 0.88, 0.6, 0.47]}, {"hop": 5, "between": ["D", "F"], "largest_moves": "Ti by 1.4 Å and Ta by 0.4 Å", "r2SCAN_energies_along_it_eV": [0.6, 0.84, 1.09, 1.28, 1.19], "is_the_highest": true}], "a_sequence_of_hops_that_repeats": [1, 2, 2, 1, 3, 4, 5, 5, 4, 3], "at_the_highest_saddle": "Nearest to the guest are 6 O at 1.90 to 2.07 Å."}, "r2SCAN_as_relaxed_by_sites_in_the_supercell_eV": {"72": 1.44, "270": 1.28, "72, for the larger cell's form and saddle": 1.63}, "structures": {"about": "The cells are the host's r²SCAN ones. The atoms are those within 4.5 Å of the guest, in Å from it, as r²SCAN relaxed them. The saddle needn't lie beside the lowest form.", "space_group": "P4_2/mnm (136)", "conventional_cell_ang": [[4.597, 0.0, 0.0], [0.0, 4.597, 0.0], [0.0, 0.0, 2.953]], "supercell_ang": [[13.791, 0.0, 0.0], [0.0, 13.791, 0.0], [0.0, 0.0, 14.767]], "lowest_form": ["Ta 0.00 0.00 0.00", "O -0.87 0.86 -1.48", "O 0.93 -0.95 -1.44", "O 1.47 1.33 0.04", "O -1.40 -1.42 0.05", "O 0.93 -1.03 1.45", "O -0.74 0.95 1.63", "Ti 0.04 -0.10 -3.02", "Ti 0.08 -0.49 3.01", "O -3.16 1.29 0.00", "O -1.40 3.11 0.04", "O 1.44 1.32 -2.93", "O -1.36 -1.47 -2.93", "O 1.58 1.20 2.96", "O 3.24 -1.48 0.02", "Ti 2.36 2.22 -1.52", "O 1.45 -3.28 0.01", "Ti -2.32 2.29 -1.51", "Ti -2.26 -2.36 -1.49", "O -1.39 -1.52 2.97", "Ti 2.33 -2.40 -1.47", "Ti -2.51 2.25 1.44", "Ti 2.58 2.22 1.44", "Ti -2.37 -2.44 1.47", "Ti 2.40 -2.46 1.49", "Ti 0.06 2.26 3.05", "O 0.78 3.48 1.65", "O 0.92 3.60 -1.45", "O -3.67 -0.99 -1.47", "O 3.74 0.82 -1.45", "O -3.69 -1.00 1.50", "O -0.86 -3.76 -1.46", "O -0.88 -3.78 1.49", "O 3.80 0.83 1.48", "Ti 0.00 4.42 0.00", "O -0.73 0.95 4.29"], "highest_saddle": ["Ta 0.00 0.00 0.00", "O 1.66 0.93 0.00", "O -1.53 -1.17 0.00", "O -0.73 1.15 -1.37", "O -0.73 1.15 1.37", "O 0.80 -1.38 -1.32", "O 0.80 -1.38 1.32", "Ti 0.04 -2.85 0.00", "Ti 0.29 2.91 0.00", "Ti -2.58 -0.20 -1.55", "Ti -2.58 -0.20 1.55", "Ti 2.62 -0.17 -1.56", "Ti 2.62 -0.17 1.56", "O -3.18 0.74 0.00", "O 1.49 0.72 -2.94", "O 1.49 0.72 2.94", "O -1.41 -1.06 -2.92", "O -1.41 -1.06 2.92", "O 3.25 -1.09 0.00", "O 1.04 3.06 -1.65", "O 1.04 3.06 1.65", "Ti 0.06 2.09 3.02", "Ti 0.06 2.09 -3.02", "O -0.84 -3.41 -1.52", "O -0.84 -3.41 1.52", "O -1.35 3.59 0.00", "Ti 0.00 -2.41 -2.99", "Ti 0.00 -2.41 2.99", "O 1.48 -3.91 0.00", "O 3.84 1.22 -1.49", "O 3.84 1.22 1.49", "O -3.75 -1.58 -1.48", "O -3.75 -1.58 1.49", "O -3.17 0.76 -2.99", "O -3.17 0.76 2.99"]}, "notes_on_the_results": {"doubts": ["r²SCAN's barrier changed by -0.34 eV from the smaller supercell to the larger, so it may not be converged in the cell's size.", "In r²SCAN another form that isn't compact lies up to 0.2 eV below the one that the barrier counts from. It isn't the zero here, so the barrier may be too low by that much, or the defect may break up before it travels."]}, "warnings_in_any_run_including_those_set_aside": {"cutoff_below_recommended": "The cutoff of 420 eV is below the recommended 500 eV.", "changed_orbitals": "An atom's p, d or f electrons moved to other orbitals or atoms between two SCF runs.", "lost_moment": "An atom or the cell lost its initial magnetic moment.", "changed_spin": "The magnetic moment of an atom or the cell changed by 0.0 Bohr magnetons between two SCF runs.", "neb_end_point": "The first end point is at least 0.176 eV higher than another geometry on the same side of the energy maximum, so the barrier from this end point is underestimated.", "no_starting_moments": "The calculation may have missed a lower-energy magnetic state."}, "run_times": ["a first look at one charge, with several r²SCAN relaxations side by side, in our DFT code (73 atoms): 236 s on 16 vCPUs (AMD EPYC).", "a stretch of the search, which is many r²SCAN relaxations and elastic bands, in our DFT code, 4 runs (73 to 271 atoms): 1,828 to 7,369 s each on 16 vCPUs (AMD EPYC).", "r²SCAN single point, in our DFT code, 2 runs (73 atoms): 14 to 17 s each on 16 vCPUs (AMD EPYC).", "r²SCAN single point, at the higher cutoff and on the finer mesh, in our DFT code, 4 runs (271 atoms): 327 to 378 s each on 16 vCPUs (AMD EPYC).", "relaxations in r²SCAN and then in HSE06, in our DFT code, 2 runs (73 atoms): 57 to 64 s each on 16 vCPUs (AMD EPYC).", "elastic bands in r²SCAN and then in HSE06, with their ends' relaxations, in our DFT code, 2 runs (73 atoms): 209 to 367 s each on 16 vCPUs (AMD EPYC).", "HSE06 single point, in our DFT code (73 atoms): 48 s on 16 vCPUs (AMD EPYC).", "r²SCAN single points that test a closed shell against spin-polarised states, in our DFT code, 3 runs (73 to 271 atoms): 41 to 801 s each on 16 vCPUs (AMD EPYC)."]}